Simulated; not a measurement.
{"formula": "C12H8Br2N4Ni", "space_group": "P-1", "property": "effective masses", "method": {"name": "r²SCAN+rVV10 without spin–orbit coupling or phonons, as the bare bands' conductivity masses, averaged over each edge's carriers at 300 K", "program": "The DFT code and BoltzTraP2 26.3.1"}, "notes": ["A carrier's mass is the harmonic mean over directions.", "The distance to the next band is the least at one k-point, among the states within 0.1 eV of the edge.", "A density-of-states mass is that of one band with both spins which would hold as many carriers.", "The moments are held in their order, which a real crystal may have lost at 300 K. Another order, even of nearly the same energy, can halve or double a heavy mass.", "Values are capped at 50 mₑ. A heavier mass is only rough, and the interpolation's noise can make it far too light.", "Coordinates of k are in the reciprocal axes of the conventional cell.", "The remaining notes are on the crystal's structure and ground state.", "Without a U, the gap in r²SCAN+rVV10 of a compound with moments on an open d shell can be several times too narrow.", "r²SCAN+rVV10 can choose the wrong magnetic order, or give one to a crystal that really has none."], "caution": "Some of these results are doubtful; see the notes after them.", "values": {"electron_mass_mₑ": 3.6, "electron_masses_by_direction_mₑ": {"at 2° from a": 1.5, "at 15° from [01−1]": 7.9, "at 16° from [1−1−1]": 24}, "electron_density_of_states_mass_mₑ": 3.2, "effective_density_of_conduction_states_at_300_K_per_cm3": 1.5e+20, "conduction_bottom_at": "zone-boundary point k = (0.5, 0, 0)", "distance_to_the_next_conduction_band_of_its_spin_eV": 0.02, "distance_to_the_conduction_bottom_of_the_other_spin_eV": 0.05, "hole_mass_mₑ": 1.2, "hole_masses_by_direction_mₑ": {"along a": 0.39, "across that direction": "over 50"}, "hole_density_of_states_mass_mₑ": 2.2, "effective_density_of_valence_states_at_300_K_per_cm3": 8.3e+19, "valence_top_at": "zone-boundary point k = (0, 0.5, 0)", "distance_to_the_next_valence_band_of_its_spin_eV": 0.11, "distance_to_the_valence_top_of_the_other_spin_eV": 0.08}, "structure": {"cell": {"a": 3.678, "b": 13.382, "c": 13.474, "alpha": 86.18, "beta": 84.38, "gamma": 82.86}, "sites": [["Ni", "1a", 0, 0, 0], ["Ni", "1g", 0, 0.5, 0.5], ["C", "2i", -0.001, 0.3458, 0.6713], ["C", "2i", 0.044, 0.6921, 0.2305], ["C", "2i", 0.1208, 0.627, 0.1538], ["C", "2i", 0.1003, 0.4909, 0.2802], ["C", "2i", 0.0922, -0.0001, 0.7793], ["C", "2i", 0.1482, 0.5236, 0.1797], ["C", "2i", 0.1462, 0.838, 0.8484], ["C", "2i", 0.1829, 0.0406, 0.6025], ["C", "2i", 0.1727, 0.9663, 0.683], ["C", "2i", 0.2267, 0.7986, 0.7549], ["C", "2i", 0.2434, 0.8627, 0.6699], ["C", "2i", 0.2284, 0.4494, 0.1075], ["N", "2i", 0.0306, 0.5548, 0.3532], ["N", "2i", 0.0816, 0.9376, 0.8606], ["N", "2i", 0.1892, 0.1047, 0.5405], ["N", "2i", 0.2957, 0.386, 0.052], ["H", "2i", -0.0187, 0.2275, 0.7862], ["H", "2i", 0.0574, 0.2964, 0.6099], ["H", "2i", 0.0358, 0.0793, 0.7916], ["H", "2i", 0.1209, 0.4114, 0.3026], ["H", "2i", 0.1595, 0.6544, 0.0766], ["H", "2i", 0.1337, 0.7894, 0.9158], ["H", "2i", 0.2785, 0.7177, 0.7489], ["H", "2i", 0.3083, 0.8343, 0.5961], ["Br", "2i", 0.4275, 0.6264, 0.5392], ["Br", "2i", 0.4649, 0.1244, 0.9424]], "relaxed_in": "r²SCAN+rVV10", "starting_structure": "a measured one from the Crystallography Open Database"}, "ground_state": {"method": "r²SCAN+rVV10", "program": "dft", "energy_above_hull_meV_per_atom": 276, "magnetic_order": "ferrimagnetic", "kind_of_order_is_decided_in_this_method": false}, "notes_on_the_results": {"notes": ["Holes, whose edge lies at the zone-boundary point k = (0, 0.5, 0): 0.39 mₑ along a and over 3500 across that direction, with a harmonic mean of 1.18. Their density-of-states mass, that of one band with both spins which would hold as many carriers as all their valleys do, is 2.21 mₑ. At the edge's own wavevector, the next band of its spin lies 0.20 eV lower. Among the states within 0.1 eV of the edge, that vertical distance falls to about 0.11 eV. The other spin's edge lies about 0.08 eV lower.", "The remaining notes are on the crystal's structure and ground state.", "The magnetic order is undecided, since the lowest states are too close to rank with confidence. Its opposed Ni moments are equal, as in an antiferromagnet, and it counts as ferrimagnetic only because no symmetry relates their sites."], "on_the_method": {"known_error": "We have no test on magnets or on bands as narrow as its electrons', whose masses depend strongly on the functional, and whose real carriers often hop as small polarons."}}, "run_times": {"this_property": ["r²SCAN+rVV10 single point with band energies, 6 runs (54 atoms, 64 k-points, spin-polarised): from 40 s (bands at 1 k-point) to 2.1 min (bands at 320 k-points) on 16 vCPUs (AMD EPYC), summing to 9.2 min.", "BoltzTraP2, band interpolation and Boltzmann transport (54 atoms, 17 bands, 575 irreducible k-points): 7 s on 4 vCPUs (Intel Xeon).", "Together these used 2.5 vCPU-hours."]}}